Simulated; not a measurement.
{"formula": "Fr3Ge2Cl7", "space_group": "I4/mmm", "property": "band gap", "method": {"name": "HSE06, without phonons or spin–orbit coupling, but for the values that name the coupling", "program": "dft", "known_error": "In our tests on 31 oxides and halides of Zn, Cd, Ga, In, Ge, Sn or Sb, HSE06's gap was nearly always narrower than the measured one, by 0.55 eV on average."}, "notes": ["The change that spin–orbit coupling makes to the gap is from HSE06 made self-consistent with it.", "If this is a halide perovskite, its gap with the coupling is far too narrow: in our tests by 0.5 eV with germanium, and in static cubic cells by 1.1 to 2.1 with tin and 1.5 with lead.", "Coordinates of k are in the reciprocal axes of the conventional cell.", "The remaining notes are on the crystal's structure and ground state.", "Nearly all the compounds of Fr from which the hull is built are copies of like elements' compounds, so a missing competing phase is likelier than usual."], "structure": {"cell": {"a": 5.257, "c": 27.861}, "sites": [["Fr", "2a", 0, 0, 0], ["Fr", "4e", 0, 0, 0.183], ["Ge", "4e", 0, 0, 0.4036], ["Cl", "2b", 0, 0, 0.5], ["Cl", "4e", 0, 0, 0.3098], ["Cl", "8g", 0, 0.5, 0.095]], "relaxed_in": "r²SCAN+rVV10", "starting_structure": "a guess, made by putting other elements into another crystal's structure, with its cell estimated from like compounds, by learned potentials and a fit to DFT's volumes"}, "values": {"band_gap_eV": 1.88, "gap_type": "direct", "valence_top_at": "zone-boundary point k = (0.5, 0.5, 0)", "conduction_bottom_at": "zone-boundary point k = (0.5, 0.5, 0)", "least_direct_gap_eV": 1.88, "band_gap_with_spin_orbit_eV": 1.81, "least_direct_gap_with_spin_orbit_eV": 1.81}, "ground_state": {"method": "r²SCAN+rVV10", "program": "dft", "energy_above_hull_meV_per_atom": 24, "band_gap_eV": 1.41, "band_gap_with_spin_orbit_eV": 1.35, "magnetic_order": "none"}, "run_times": {"this_property": ["HSE06 single point with band energies, 2 runs (12 atoms): 12 s (25 k-points, bands at 1 k-point) and 23 s (49 k-points, bands at 2 k-points) on 32 vCPUs (Intel Xeon).", "HSE06+SOC single point with band energies (12 atoms, 25 k-points, bands at 1 k-point): 10 min on 32 vCPUs (Intel Xeon).", "Together these used 5.7 vCPU-hours."]}}